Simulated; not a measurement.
{"formula": "AlCr3VS8", "space_group": "R3m", "property": "electric field gradients and quadrupole couplings", "method": {"name": "r²SCAN", "program": "dft", "known_error": "In our tests on 74 crystals, none a known magnet or with a U, 83 quadrupole couplings lay typically 10% from the measured ones, but small ones can be far off, and in four salts with nearly degenerate d orbitals Fe's Mössbauer splittings were mostly 1.6 to 3 times too large."}, "notes": ["The gradients are for atoms at rest. Vzz is the tensor's principal value of largest size. A coupling is the size of eQVzz/h, for the isotope's tabulated quadrupole moment Q (Stone, IAEA, INDC(NDS)-0833, 2021). A site's number counts its element's sites in the structure's order.", "The remaining notes are on the crystal's structure and ground state.", "r²SCAN can choose the wrong magnetic order, or give one to a crystal that really has none."], "caution": "Some of these results are doubtful; see the notes after them.", "values": {"sites": {"Al": {"Vzz_1e21_V_per_m2": -0.148, "asymmetry": 0.09, "Vzz_axis": "towards a neighbouring S", "isotope": "27Al", "quadrupole_coupling_size_MHz": 0.525, "highest_NQR_line_MHz": 0.157}, "Cr": {"Vzz_1e21_V_per_m2": 1.75, "asymmetry": 0.98, "isotope": "53Cr", "quadrupole_coupling_size_MHz": 6.36, "highest_NQR_line_MHz": 3.66}, "V": {"Vzz_1e21_V_per_m2": 5.41, "asymmetry": 0.49, "isotope": "51V", "quadrupole_coupling_size_MHz": 6.8, "highest_NQR_line_MHz": 1.42}, "S1": {"Vzz_1e21_V_per_m2": -2.36, "asymmetry": 0.18, "isotope": "33S", "quadrupole_coupling_size_MHz": 3.96, "highest_NQR_line_MHz": 1.99}, "S2": {"Vzz_1e21_V_per_m2": 4.28, "asymmetry": 0.11, "isotope": "33S", "quadrupole_coupling_size_MHz": 7.18, "highest_NQR_line_MHz": 3.6}, "S3": {"Vzz_1e21_V_per_m2": 3.75, "asymmetry": 0.33, "isotope": "33S", "quadrupole_coupling_size_MHz": 6.29, "highest_NQR_line_MHz": 3.2}, "S4": {"Vzz_1e21_V_per_m2": 3.61, "asymmetry": 0.67, "isotope": "33S", "quadrupole_coupling_size_MHz": 6.06, "highest_NQR_line_MHz": 3.25}}}, "structure": {"cell": {"a": 6.978, "c": 16.875}, "sites": [["Al", "3a", 0, 0, 0], ["Cr", "9b", 0.1568, 0.8432, 0.4587], ["V", "3a", 0, 0, 0.6041], ["S", "3a", 0, 0, 0.3776], ["S", "3a", 0, 0, 0.8659], ["S", "9b", 0.1547, 0.8453, 0.7087], ["S", "9b", 0.1701, 0.8299, 0.2054]], "relaxed_in": "r²SCAN", "starting_structure": "a calculated one, made by putting other elements into a structure from the Materials Project or the Crystallography Open Database and relaxing it with the learned potential PET-OMat"}, "ground_state": {"method": "r²SCAN", "program": "dft", "energy_above_hull_meV_per_atom": 6, "magnetic_order": "antiferromagnetic"}, "notes_on_the_results": {"notes": ["By Löwdin's projections, Al's p orbital along the axis of Vzz holds 0.52 electrons, and the two across it 0.52 each on average. These counts move charge from anions to cations, so they compare only between sites with like neighbours, and to about 0.03 electron. In our tests an imbalance of under 0.2 electron followed the gradient poorly.", "The gradients are those of the magnetic state, whose order, uneven filling of the orbitals or slight distortion can give a site a gradient or an asymmetry that the structure's symmetry forbids. Where it makes a site's atoms differ, the largest is given. Vzz runs from +1.23 to +1.75 at Cr, from +3.63 to +3.75 at S3 and from +3.45 to +3.61 at S4. An NQR line leaves out the hyperfine field of that order, which would split it.", "Where the asymmetry is near 1, Vzz's sign and axis say little.", "The remaining notes are on the crystal's structure and ground state.", "In its magnetic order, a distortion strains the crystal by up to 0.5% and shifts atoms by up to 0.03 Å, which is averaged out in the structure that is given.", "Without a U, the gap in r²SCAN of a compound with moments on an open d shell can be several times too narrow."]}, "run_times": {"this_property": ["r²SCAN single point with electric field gradients (26 atoms, 108 k-points, spin-polarised): 99 s on 16 vCPUs (AMD EPYC).", "r²SCAN single point (26 atoms, 108 k-points, spin-polarised): 1.7 min on 16 vCPUs (AMD EPYC).", "Together these used 54 vCPU-minutes."]}}